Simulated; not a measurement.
{"subject": "Diffusion of one Hf adatom at a B step (with a triangular microfacet) of Al(111)", "series": ["Adatoms at a B step (with a triangular microfacet) of Al(111), in which the adatom changes", "Hf adatoms at a B step (with a triangular microfacet) of metals' close-packed faces, in which the substrate's metal changes"], "substrate": "The cell has Al₉₆ and one adatom, in 11.28 × 13.23 Å at 90°, and is 25.3 Å high. It was cut from the fcc crystal (a = 3.990 Å in r²SCAN+rVV10), with close-packed rows along x, and its lowest 48 atoms are held. The slab is the vicinal (3 3 2) face, whose straight steps have no kinks and lie only five or six rows apart. The clean slab was relaxed in each semilocal method, also from one random shake, which found nothing lower by over 0.02 eV. No other reconstruction was tried, whatever the real face does.", "method": {"r²SCAN+rVV10": "Plane-wave PAW in the DFT code, with a cutoff of 450 eV (the middle of a smooth one), 3 × 3 k-points centred on Γ, Gaussian smearing of 0.15 eV extrapolated to zero, and a dipole correction. Spin is collinear, with a free moment. Each site and saddle is converged to 0.03 eV/Å on DFT's own forces, and each saddle's DFT curvature along its path is negative or nearly zero, unless a doubt says otherwise. Forces had an SCF tolerance of 1e-6 eV an atom, which is looser than the default. Each energy had the default, and the program's search for lower electronic states.", "PBEsol": "Converged in the same way at its own lattice constant (+0.6%), with a cutoff of 420 eV. Its points began at r²SCAN+rVV10's, and it had no search of its own for other sites or paths.", "RPBE": "Converged in the same way at its own lattice constant (+1.9%), with a cutoff of 420 eV. Its points began at r²SCAN+rVV10's, and it had no search of its own for other sites or paths.", "search": "The learned potential PET-MAD-S v1.6.0, corrected to this case's 44 r²SCAN+rVV10 points, proposed the structures. From 18 unlike places it found 7 sites and traced 9 paths between sites, and 2 exchanges with one surface atom, of which DFT followed the lowest if it came within about 0.6 eV of the hops. Every energy here is DFT's, but which sites a saddle joins, and the stability of each point in other directions, rest on that corrected potential.", "left_out": "The energies have no zero-point or thermal part, and no spin–orbit coupling. The cell is neutral, and the surface has no defects but those named."}, "known_errors": ["Against 5 measured barriers along steps, r²SCAN+rVV10's median error is 35% (0.27 eV), and against 10 measured Ehrlich–Schwoebel barriers it is 0.15 eV (120% of their mean size), with 0.68 eV the worst. PBEsol's are 39% and 136%, and RPBE's 30% and 98%. Always guessing the median measured value would err by 18% and 0.05 eV (44%), so both miss our marks. It was noticed afterwards that one measured descent probably counts from a trap at the step's brink. Counted so, r²SCAN+rVV10's median error falls to 0.10 eV (85%), which still misses. Real steps have kinks, at which descent can be easier. On flat faces, mostly of metals, r²SCAN+rVV10's barriers have a median error of 26% against 87 measurements, which misses our mark of 20%.", "Against 26 measured adsorption energies of metal atoms, nearly all on metals, r²SCAN+rVV10's median error is 26% (0.53 eV; always guessing the measured median gives 15%), and it binds too strongly in 21. That misses our mark of 10%.", "A harder search from other starts, begun on another potential, was made for 7 random cases of this sort (1 slower one had not ended, and may do worse). It changed none of 27 barriers by over 0.03 eV, and 1 more had a value in only one of the searches. Rearranged structures are only met by chance, and it met one over 0.1 eV below the usual search's lowest in none of those cases.", "In 4 random cases at steps, one more layer with a finer k-mesh and more vacuum changed barriers by a mean of 0.02 eV (4% of their mean size) and at most 0.05 eV, and adsorption energies by a mean of 0.01 eV (1% or less of their mean size) and at most 0.01 eV. It changed one case's Ehrlich–Schwoebel barriers by more, from +0.09 to -0.06 eV by a hop, and from -0.07 to -0.16 by exchange. Wider terraces weren't tried. "], "meanings": "An adsorption energy is from the clean slab and the free atom, and is negative where the atom binds. The terrace's hop runs along the step, between the first and second rows behind the edge's own. A barrier for descending counts from the lowest site at the brink, or from the terrace's if the brink has none. An Ehrlich–Schwoebel barrier is the descent's saddle less that of the terrace's hop. In an exchange the adatom takes the place of an atom of the edge, and pushes it out to the step's foot. Exchange on the terrace and along the foot isn't covered, though on some (100) faces it is the terrace's easier move.", "doubts": ["Some of these results are doubtful; see the notes after them."], "energies_eV": {"barrier for hopping along the step's foot": {"r²SCAN+rVV10": 0.214, "PBEsol": 0.164, "RPBE": 0.183}, "barrier for descending by a hop": {"r²SCAN+rVV10": 1.04, "PBEsol": 1.006, "RPBE": 0.864}, "Ehrlich–Schwoebel barrier, by a hop": {"r²SCAN+rVV10": 1.068, "PBEsol": 1.01, "RPBE": 0.838}, "barrier for descending by exchange": {"r²SCAN+rVV10": 0.037, "PBEsol": 0.025, "RPBE": 0.033}, "Ehrlich–Schwoebel barrier, by exchange": {"r²SCAN+rVV10": 0.065, "PBEsol": 0.029, "RPBE": 0.008}, "energy at the step's foot, from the terrace": {"r²SCAN+rVV10": -1.251, "PBEsol": -1.213, "RPBE": -1.13}, "adsorption energy at the step's foot": {"r²SCAN+rVV10": -5.362, "PBEsol": -5.816, "RPBE": -4.776}, "adsorption energy in the rearranged structure": {"r²SCAN+rVV10": -6.688}}, "agreement_between_methods": ["The barrier for hopping along the step's foot spans 0.050 eV among these 3 methods, or 27% of their mean size.", "The adsorption energy at the step's foot spans 1.040 eV among these 3 methods, or 20% of their mean size.", "Of descent by a hop and descent by exchange, descent by exchange is lower in r²SCAN+rVV10, PBEsol and RPBE.", "They agree on the sign of each energy that more than one of them gives."], "rates_per_second": {"about": "At 25, 100, 250 and 400 °C, for crossing one copy of that saddle from the site that its barrier counts from, by transition-state theory with no tunnelling or recrossing. Every method takes r²SCAN+rVV10's prefactors, which treat the adatom alone, on a held slab, as a quantum harmonic oscillator. The prefactors haven't been checked against measurements, and an error of 0.1 eV in a barrier changes a rate 49-fold at 25 °C and 5.6-fold at 400 °C.", "hopping on the terrace": {"prefactor": "1.9e12, 1.9e12, 1.9e12, 1.9e12 (from vibrations of 1.7, 1.7 and 4.5 THz at the site, and 1.8 and 4.0 THz across the saddle)", "note": "The barrier is under 3 kT from 400 °C in RPBE. The motion is then no longer by separate hops, and the rate is only a scale.", "r²SCAN+rVV10": "2.2e8, 1.4e9, 1.1e10, 3.4e10", "PBEsol": "5.3e8, 2.7e9, 1.8e10, 5.0e10", "RPBE": "2.6e9, 9.7e9, 4.4e10, 1.0e11", "fastest_over_slowest": "12, 7.1, 4, 3"}, "hopping along the step's foot": {"prefactor": "1.9e12, 1.9e12, 1.9e12, 1.9e12 (assumed to be that for hopping on the terrace, so these rates may be tenfold off or more)", "note": "The barrier is under 3 kT from 400 °C in PBEsol. The motion is then no longer by separate hops, and the rate is only a scale.", "r²SCAN+rVV10": "4.5e8, 2.4e9, 1.6e10, 4.7e10", "PBEsol": "3.2e9, 1.1e10, 4.9e10, 1.1e11", "RPBE": "1.5e9, 6.3e9, 3.2e10, 7.9e10", "fastest_over_slowest": "7, 4.7, 3, 2.4"}, "descending by a hop": {"prefactor": "1.7e12, 1.7e12, 1.7e12, 1.7e12 (from vibrations of 1.8, 2.4 and 4.0 THz at the site, and 3.2 and 3.4 THz across the saddle)", "r²SCAN+rVV10": "4.4e-6, 1.5e-2, 1.6e2, 2.7e4", "PBEsol": "1.6e-5, 4.3e-2, 3.4e2, 4.9e4", "RPBE": "4.1e-3, 3.6e0, 7.9e3, 5.6e5", "fastest_over_slowest": "9.4e2, 2.4e2, 50, 21"}, "descending by exchange": {"prefactor": "1.9e12, 1.9e12, 1.9e12, 1.9e12 (assumed to be that for hopping on the terrace, so these rates may be tenfold off or more)", "note": "The barrier is under 3 kT from 25 °C in r²SCAN+rVV10, PBEsol and RPBE. The motion is then no longer by separate hops, and the rate is only a scale.", "r²SCAN+rVV10": "4.4e11, 5.9e11, 8.2e11, 9.8e11", "PBEsol": "7.1e11, 8.6e11, 1.1e12, 1.2e12", "RPBE": "5.2e11, 6.7e11, 9.0e11, 1.1e12", "fastest_over_slowest": "1.6, 1.5, 1.3, 1.2"}}, "sites_and_saddles_in_r²SCAN+rVV10": {"terrace site": {"nearest_neighbours_A": "1 Al at 2.48", "distance_beyond_the_edge's_row_A": -4.9, "height_over_the_edge's_row_A": 1.76, "most_displaced_atom_of_the_slab": "Al, by 0.75 Å", "adatom's_Hirshfeld_moment_muB": 0.0, "change_in_the_work_function_eV": -0.31, "atoms_around_the_adatom_A": "Hf 0.00 0.00 0.00; Al -0.01 0.54 -2.42; Al 1.36 -1.95 -1.87; Al -1.37 -1.95 -1.87; Al 2.75 0.31 -1.39; Al -2.75 0.31 -1.39; Al 1.36 2.58 -1.04; Al -1.37 2.58 -1.04"}, "saddle on the terrace": {"nearest_neighbours_A": "1 Al at 2.56, 1 Al at 2.73, 1 Al at 2.88, 1 Al at 2.89", "distance_beyond_the_edge's_row_A": -4.87, "height_over_the_edge's_row_A": 1.92, "most_displaced_atom_of_the_slab": "Al, by 0.46 Å", "adatom's_Hirshfeld_moment_muB": 0.0, "change_in_the_work_function_eV": -0.39, "adatom's_rough_share_of_the_motion_along_the_path": 0.54, "atoms_around_the_adatom_A": "Hf 0.00 0.00 0.00; Al -1.10 0.48 -2.26; Al 2.02 0.37 -1.81; Al 0.50 -1.92 -2.09; Al 0.47 2.59 -1.20; Al -2.31 -1.97 -2.19; Al -2.37 2.74 -1.37"}, "site at the brink": {"energy_over_the_terrace_site_eV": 0.26, "nearest_neighbours_A": "2 Al at 2.63, 1 Al at 2.81, 1 Al at 2.91", "distance_beyond_the_edge's_row_A": -2.26, "height_over_the_edge's_row_A": 1.93, "most_displaced_atom_of_the_slab": "Al, by 0.27 Å", "adatom's_Hirshfeld_moment_muB": 0.0, "change_in_the_work_function_eV": -0.49, "atoms_around_the_adatom_A": "Hf 0.00 0.00 0.00; Al 1.62 0.23 -2.06; Al -1.63 0.23 -2.06; Al 0.00 2.44 -1.39; Al 0.00 -2.06 -2.06; Al 2.89 2.60 -1.49; Al -2.90 2.60 -1.49"}, "saddle of the descent by a hop": {"energy_over_the_terrace_site_eV": 1.299, "nearest_neighbours_A": "2 Al at 2.60, 1 Al at 3.05", "distance_beyond_the_edge's_row_A": 0.89, "height_over_the_edge's_row_A": 1.59, "most_displaced_atom_of_the_slab": "Al, by 0.79 Å", "adatom's_Hirshfeld_moment_muB": 0.96, "cell's_moment_muB": 1.14, "change_in_the_work_function_eV": -0.57, "adatom's_rough_share_of_the_motion_along_the_path": 0.87, "atoms_around_the_adatom_A": "Hf 0.00 0.00 0.00; Al -1.88 -0.64 -1.68; Al 1.88 -0.64 -1.68; Al 0.00 0.82 -2.94; Al 0.00 -2.65 -1.85; Al 2.90 -3.04 -2.14; Al -2.90 -3.04 -2.14; Al -1.40 -1.61 -4.21; Al 1.40 -1.61 -4.21"}, "saddle of the descent by exchange": {"energy_over_the_terrace_site_eV": 0.297, "nearest_neighbours_A": "1 Al at 2.57, 1 Al at 2.71, 1 Al at 2.73", "distance_beyond_the_edge's_row_A": -1.93, "height_over_the_edge's_row_A": 1.86, "most_displaced_atom_of_the_slab": "Al, by 0.42 Å", "adatom's_Hirshfeld_moment_muB": 0.0, "change_in_the_work_function_eV": -0.47, "adatom's_rough_share_of_the_motion_along_the_path": 0.52, "atoms_around_the_adatom_A": "Hf 0.00 0.00 0.00; Al 1.24 -0.15 -2.25; Al -1.96 -0.10 -1.87; Al -0.50 2.26 -1.45; Al -0.36 -2.36 -1.96; Al 2.35 2.10 -1.35"}, "site at the step's foot": {"energy_over_the_terrace_site_eV": -1.251, "nearest_neighbours_A": "1 Al at 2.69, 1 Al at 2.73, 1 Al at 2.76, 1 Al at 2.82, 1 Al at 2.84", "distance_beyond_the_edge's_row_A": 2.37, "height_over_the_edge's_row_A": -0.2, "most_displaced_atom_of_the_slab": "Al, by 0.24 Å", "adatom's_Hirshfeld_moment_muB": 0.0, "change_in_the_work_function_eV": -0.24, "atoms_around_the_adatom_A": "Hf 0.00 0.00 0.00; Al -0.39 -1.08 -2.43; Al 1.16 1.49 -1.97; Al 1.20 -2.49 -0.08; Al -1.75 1.34 -1.77; Al -1.71 -2.26 -0.22; Al 2.41 -0.93 -2.01; Al -0.32 3.76 -1.43; Al -3.20 -1.00 -2.27"}, "saddle along the step's foot": {"energy_over_the_terrace_site_eV": -1.037, "nearest_neighbours_A": "2 Al at 2.69, 1 Al at 2.70, 1 Al at 2.82, 1 Al at 2.95, 1 Al at 3.09", "distance_beyond_the_edge's_row_A": 2.03, "height_over_the_edge's_row_A": -0.27, "most_displaced_atom_of_the_slab": "Al, by 0.79 Å", "adatom's_Hirshfeld_moment_muB": 0.0, "change_in_the_work_function_eV": -0.15, "adatom's_rough_share_of_the_motion_along_the_path": 0.34, "atoms_around_the_adatom_A": "Hf 0.00 0.00 0.00; Al 0.43 1.84 -1.91; Al 0.42 -2.62 0.45; Al -1.09 -0.74 -2.36; Al 1.75 -0.66 -2.11; Al -2.29 -1.85 -0.13; Al -2.32 1.53 -1.36; Al 3.07 -1.98 -0.06; Al 0.36 -3.12 -2.44; Al 3.24 1.72 -1.70"}, "rearranged structure": {"energy_over_the_terrace_site_eV": -2.576, "nearest_neighbours_A": "1 Al at 2.80, 2 Al at 2.83, 1 Al at 2.85, 1 Al at 2.87, 2 Al at 2.88, 1 Al at 2.90", "distance_beyond_the_edge's_row_A": 0.18, "height_over_the_edge's_row_A": 0.02, "most_displaced_atom_of_the_slab": "Al, by 2.95 Å, with its neighbours 1 Al at 2.64, 1 Al at 2.72, 1 Al at 2.75, 1 Al at 2.76, 1 Hf at 2.80 Å", "adatom's_Hirshfeld_moment_muB": 0.0, "change_in_the_work_function_eV": -0.01, "atoms_around_the_adatom_A": "Hf 0.00 0.00 0.00; Al -1.62 2.26 0.27; Al 0.00 -1.23 -2.55; Al 1.48 1.19 -2.10; Al -1.43 1.14 -2.19; Al -1.42 -2.46 -0.39; Al 2.88 -0.14 -0.01; Al 1.41 -2.48 -0.41; Al -2.89 -0.16 -0.02; Al 0.03 3.52 -1.55; Al 2.82 -1.24 -2.57; Al -2.85 -1.24 -2.58"}}, "clean_surface": {"work_function_eV": {"r²SCAN+rVV10": 4.13, "PBEsol": 4.11, "RPBE": 3.99}}, "free_atom": {"moment_muB": {"r²SCAN+rVV10": 2.0, "PBEsol": 2.0, "RPBE": 2.0}}, "notes_on_the_results": {"doubts": ["The search met a structure in which the atom has gone beneath the surface, or displaced or reacted with its atoms, and which is 1.32 eV lower in r²SCAN+rVV10. So any barriers are those of a metastable adatom. In r²SCAN+rVV10 that structure is the exchange's end."]}, "run_times": ["r²SCAN+rVV10 relaxation of a bulk metal in the DFT code (1 atoms): 7 s on 8 vCPUs (AMD EPYC).", "r²SCAN+rVV10 relaxation of a clean slab (96 atoms): 130 s on 16 vCPUs (AMD EPYC).", "search for sites and paths on the learned potential PET-MAD-S v1.6.0 (97 atoms): 820 s on 8 vCPUs (Intel Xeon).", "r²SCAN+rVV10 single points that steer the search in the DFT code, 14 runs (97 atoms): 12 to 26 s each on one H100.", "search for sites and paths on the learned potential PET-MAD-S v1.6.0, corrected to the DFT points so far (97 atoms): 749 s on 16 vCPUs (Intel Xeon).", "search for sites and paths on the learned potential PET-MAD-S v1.6.0, corrected to the DFT points so far, 2 runs (97 atoms): 452 to 776 s each on 8 vCPUs (Intel Xeon).", "r²SCAN+rVV10 points that settle a minimum, and its search for lower states, in the DFT code, 4 runs (97 atoms): 30 to 53 s each on one H100.", "r²SCAN+rVV10 points that settle a saddle, and its search for lower states, in the DFT code, 4 runs (97 atoms): 42 to 75 s each on one H100.", "r²SCAN+rVV10 single point of a clean slab, with the search for lower states, in the DFT code (96 atoms): 420 s on 16 vCPUs (Intel Xeon Platinum 8488C).", "r²SCAN+rVV10 states of a free atom in the DFT code (1 atoms): 61 s on 8 vCPUs (AMD EPYC).", "r²SCAN+rVV10 single points for the adatom's vibrations in the DFT code, 4 runs (97 atoms): 19 to 28 s each on one H100.", "PBEsol relaxation of a bulk metal in the DFT code (1 atoms): 5 s on 8 vCPUs (AMD EPYC).", "PBEsol relaxation of a clean slab, 2 runs (96 atoms): 25 to 84 s each on 16 vCPUs (AMD EPYC).", "PBEsol single point of a clean slab, with the search for lower states, in the DFT code (96 atoms): 185 s on 16 vCPUs (Intel Xeon 6975P-C).", "PBEsol states of a free atom in the DFT code (1 atoms): 22 s on 8 vCPUs (AMD EPYC).", "PBEsol points that settle a minimum, and its search for lower states, in the DFT code, 3 runs (97 atoms): 28 to 43 s each on one H100.", "PBEsol points that settle a saddle, and its search for lower states, in the DFT code, 4 runs (97 atoms): 35 to 46 s each on one H100.", "RPBE relaxation of a bulk metal in the DFT code (1 atoms): 6 s on 8 vCPUs (AMD EPYC).", "RPBE relaxation of a clean slab, 2 runs (96 atoms): 47 to 169 s each on 16 vCPUs (Intel Xeon, Intel Xeon 6975P-C).", "RPBE single point of a clean slab, with the search for lower states, in the DFT code (96 atoms): 133 s on 16 vCPUs (AMD EPYC).", "RPBE states of a free atom in the DFT code (1 atoms): 27 s on 8 vCPUs (AMD EPYC).", "RPBE points that settle a minimum, and its search for lower states, in the DFT code, 3 runs (97 atoms): 26 to 69 s each on one H100.", "RPBE points that settle a saddle, and its search for lower states, in the DFT code, 4 runs (97 atoms): 35 to 42 s each on one H100."]}